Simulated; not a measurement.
{"formula": "ScPuF6", "space_group": "Fm-3m", "property": "magnetic ordering temperature, exchange couplings and magnons", "method": {"name": "r²SCAN+U (U = 1 eV on Pu) fit to collinear orders' energies, with a classical Monte Carlo", "program": "The DFT code and UppASD 6.0.2", "known_error": "Our tests had too few crystals with such spins to give its error."}, "notes": ["These values belong to the calculated collinear order, which may well not be the real one, and another order would have others.", "The couplings are from the energies of collinear orders, with the relaxed crystal held. 10 runs were made, in cells of up to 32 atoms. The k-meshes have 16 to 36 points. The order's distortion, which is averaged out of the structure, is left out of these runs too. It lowers the calculated order, so the model can understate that order's stability and its ordering temperature.", "The remaining notes are on the crystal's structure and ground state.", "With spin–orbit coupling a gap in r²SCAN+U is usually too narrow, so it needn't be nearer the real one than the gap without.", "r²SCAN+U can choose the wrong magnetic order, or give one to a crystal that really has none."], "caution": "Some of these results are doubtful; see the notes after them.", "structure": {"cell": {"a": 8.63}, "sites": [["Sc", "4a", 0, 0, 0], ["Pu", "4b", 0.5, 0.5, 0.5], ["F", "24e", 0.2338, 0, 0]], "relaxed_in": "r²SCAN+U (U = 1 eV on Pu)", "starting_structure": "a calculated one from the Alexandria database"}, "values": {"curie_temperature_K": null}, "ground_state": {"method": "r²SCAN+U", "program": "dft", "energy_above_hull_meV_per_atom": 99, "magnetic_order": "ferromagnetic", "kind_of_order_is_decided_in_this_method": false}, "notes_on_the_results": {"notes": ["Because of the f moments of Pu, none of the figures below is given as a value.", "They are fitted to E = −Σ J e·e over pairs of unit vectors, so a positive J favours parallel spins. There are 2 couplings, out to 8.6 Å, which take in those of longer bonds. The fit misses the energies by 0.00 meV per spin, where those energies span 0.05 meV per spin. The spins are Pu 5.0 μB, by the orders' net moments. Spin–orbit coupling is left out, and the functional describes the f moments of Pu badly, so what follows may be far from the truth.", "No coupling reaches 0.01 meV, so its spins are as good as free, and there are no values.", "The remaining notes are on the crystal's structure and ground state.", "The ground state's moments on plutonium are the spins alone, without the orbital moments that spin–orbit coupling brings. The real moments on plutonium, and their order, may be quite different, or they may vanish.", "The magnetic order is undecided, since the lowest states are too close to rank with confidence.", "An order of the f orbitals strains the crystal by up to 0.5% and shifts atoms by up to 0.02 Å, which is averaged out in the structure that is given."]}, "run_times": {"this_property": ["r²SCAN+U single point, 6 runs (spin-polarised): from 28 s (16 atoms, 36 k-points) to 76 s (32 atoms, 16 k-points) on 4 vCPUs (Intel Xeon), summing to 5.6 min.", "r²SCAN+U single point, 4 runs (32 atoms, spin-polarised): from 19 s (16 k-points) to 48 s (18 k-points) on 16 vCPUs, summing to 2.4 min.", "Together these used 60 vCPU-minutes."]}}